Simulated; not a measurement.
{"formula": "MnCoP", "space_group": "Pnma", "property": "vacancy", "of": {"defect": "Mn vacancy", "charge": 0}, "method": {"name": "r²SCAN supercell, relaxed in a fixed cell", "program": "dft", "known_error": "In 25 pure metals the vacancy's energy was 0.3 eV from the measured one on average and up to 1.1 eV off; no alloy or metallic compound was checked, and of magnetic compounds only two oxides, whose O vacancies were 0.3 and 0.9 eV too high."}, "notes": ["It is in a ferromagnetic supercell of 72 atoms that repeats every 9.5 Å.", "In the compound the chemical potential of Mn is at most its element's, and wherever it is lower, the vacancy costs less by as much.", "The remaining notes are on the crystal's structure and ground state.", "r²SCAN can give a metal moments that are too large, or that the real one lacks, and can choose the wrong order.", "r²SCAN's large moments on Mn made several metals' volumes over 5% too large in our tests."], "values": {"formation_energy_with_its_atom_put_in_its_element_eV": 1.39, "the_same_with_no_atom_moved_eV": 1.48, "element_as": "antiferromagnetic δ-Mn (space group Im-3m, lower in r²SCAN than its usual form)", "change_of_net_moment_muB": -2.9}, "structure": {"cell": {"a": 5.926, "b": 3.45, "c": 6.631}, "sites": [["Mn", "4c", 0.0263, 0.25, 0.1683], ["Co", "4c", 0.1413, 0.25, 0.5659], ["P", "4c", 0.269, 0.25, 0.8748]], "relaxed_in": "r²SCAN", "starting_structure": "a measured one from the Crystallography Open Database"}, "ground_state": {"method": "r²SCAN", "program": "dft", "energy_above_hull_meV_per_atom": 0, "magnetic_order": "ferromagnetic"}, "notes_on_the_results": {"notes": ["Relaxing moves the nearest atoms: 5 P by 0.04 Å inwards on average; 6 Co by 0.01 Å outwards on average; 2 Mn by 0.02 Å inwards.", "A learned potential (PET-OMat) gave DFT its first guess, and found no other low minimum by pushing the atoms around this vacancy."]}, "run_times": {"this_property": ["The learned potential PET-OMat, relaxations of a supercell with a vacancy (71 atoms, 1 defect position): 27 s on 16 vCPUs (Intel Xeon).", "r²SCAN relaxation in a fixed cell, 2 runs (24 k-points, spin-polarised, 4 steps): 2.4 min (72 atoms) and 4.5 min (71 atoms) on 16 vCPUs.", "r²SCAN single point, 3 runs (spin-polarised): from 89 s (12 atoms, 1,152 k-points) to 18 min (71 atoms, 192 k-points) on 16 vCPUs, summing to 21 min.", "r²SCAN single point (12 atoms, 144 k-points, spin-polarised): 25 s on 4 vCPUs (Intel Xeon).", "Together these used 7.6 vCPU-hours.", "Its runs, timed or not, include those on the perfect crystal, but not any shared ones behind its element's energy."]}}